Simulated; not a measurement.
{"formula": "MoMn2P12", "space_group": "C2/c", "property": "Bader charges", "method": {"name": "r²SCAN, with Bader's analysis of the density", "program": "our DFT code", "known_error": "In our tests on over 100 crystals, our DFT code's and VASP's mean charges of an element differed by 0.01 e in the median, and by about 0.3 e at most, in perchlorates, where our DFT code's match a calculation with all the electrons."}, "notes": ["Sites are numbered by element in the order of the structure's list, and are given only where an element's atoms differ by 0.05 e or more.", "A Bader charge is not an oxidation state: in a salt it's usually smaller, and in an alloy it also counts how the atoms share the space.", "Our own script averages the atoms' charges, and gives any maximum of the density on a bond between two like atoms of a non-metal or metalloid to those atoms."], "caution": "The crystal's structure or ground state is in some doubt; see the notes after the results.", "values": {"mean_charges_e": {"Mo": 0.98, "Mn": 0.53, "P": -0.17}, "charges_of_unlike_sites_e": {"P1": -0.19, "P2": -0.17, "P3": -0.19, "P4": -0.2, "P5": -0.19, "P6": -0.08}, "mean_basin_volumes_Å3": {"Mo": 14.1, "Mn": 9.6, "P": 15.3}}, "structure": {"cell": {"a": 15.977, "b": 5.72, "c": 10.572, "beta": 115.95}, "sites": [["Mo", "4e", 0, 0.1952, 0.25], ["Mn", "8f", 0.1806, 0.3093, 0.0458], ["P", "8f", 0.0332, 0.4548, 0.9266], ["P", "8f", 0.0616, 0.1399, 0.6668], ["P", "8f", 0.1165, 0.0518, 0.5046], ["P", "8f", 0.1532, 0.325, 0.241], ["P", "8f", 0.1781, 0.3239, 0.8366], ["P", "8f", 0.2271, 0.323, 0.5751]], "relaxed_in": "r²SCAN", "starting_structure": "a calculated one from the Materials Project"}, "ground_state": {"method": "r²SCAN", "program": "our DFT code", "energy_above_hull_meV_per_atom": 11, "magnetic_order": "none"}, "notes_on_the_results": {"notes": ["The remaining notes are on the crystal's structure and ground state.", "In r²SCAN, a gap as narrow as this crystal's is often half the real one, or less."]}, "run_times": {"this_property": ["Our DFT code, r²SCAN single point with Bader charges (30 atoms, 108 k-points): 25 s on 16 vCPUs (AMD EPYC)."]}}